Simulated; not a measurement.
{"formula": "C14H14CdCl2N2O4", "space_group": "P-1", "property": "Bader charges", "method": {"name": "r²SCAN+rVV10, with Bader's analysis of the density", "program": "our DFT code", "known_error": "In our tests on over 100 crystals, our DFT code's and VASP's mean charges of an element differed by 0.01 e in the median, and by about 0.3 e at most, in perchlorates, where our DFT code's match a calculation with all the electrons."}, "notes": ["Sites are numbered by element in the order of the structure's list, and are given only where an element's atoms differ by 0.05 e or more.", "A Bader charge is not an oxidation state: in a salt it's usually smaller, and in an alloy it also counts how the atoms share the space.", "Our own script averages the atoms' charges, and gives any maximum of the density on a bond between two like atoms of a non-metal or metalloid to those atoms.", "The remaining notes are on the crystal's structure and ground state.", "The gap in r²SCAN+rVV10 is typically 20 to 30% too narrow, by our tests."], "structure": {"cell": {"a": 6.294, "b": 7.398, "c": 17.153, "alpha": 96.33, "beta": 97.12, "gamma": 103.91}, "sites": [["N", "2i", 0.1372, 0.3239, 0.4124], ["N", "2i", 0.2991, 0.8787, 0.3308], ["H", "2i", -0.0253, 0.305, 0.4189], ["H", "2i", 0.074, 0.5292, 0.8344], ["H", "2i", -0.0057, 0.9261, 0.2172], ["H", "2i", 0.0699, 0.0626, 0.0944], ["H", "2i", 0.1577, 0.6358, 0.7062], ["H", "2i", 0.1583, 0.7717, 0.322], ["H", "2i", 0.2287, 0.4186, 0.4595], ["H", "2i", 0.2321, 0.6585, 0.0274], ["H", "2i", 0.238, 0.8839, 0.839], ["H", "2i", 0.3112, 1.0135, 0.7138], ["H", "2i", 0.3758, 0.2837, 0.9597], ["H", "2i", 0.4275, 0.828, 0.3529], ["H", "2i", 0.3833, 0.4586, 0.756], ["H", "2i", 0.4662, 0.5676, 0.6283], ["Cd", "2i", 0.238, 0.0499, 0.4472], ["C", "2i", 0.0118, 0.4023, 0.2823], ["C", "2i", 0.0585, 0.4618, 0.2108], ["C", "2i", 0.1633, 0.9727, 0.2056], ["C", "2i", 0.1825, 0.3894, 0.3399], ["C", "2i", 0.2051, 0.0474, 0.1368], ["C", "2i", 0.2775, 0.5101, 0.1969], ["C", "2i", 0.3385, 0.9529, 0.2597], ["C", "2i", 0.3385, 0.5781, 0.1228], ["C", "2i", 0.4045, 0.9232, 0.8252], ["C", "2i", 0.4016, 0.4398, 0.3262], ["C", "2i", 0.4226, 0.1009, 0.1211], ["C", "2i", 0.4448, 0.9944, 0.7559], ["C", "2i", 0.4475, 0.4995, 0.2553], ["C", "2i", 0.4812, 0.1875, 0.0508], ["O", "2i", 0.1735, 0.599, 0.0735], ["O", "2i", 0.3156, 0.2171, 0.0038], ["O", "2i", 0.3246, 0.7699, 0.9611], ["O", "2i", 0.4671, 0.3875, 0.8893], ["Cl", "2i", 0.1626, 0.172, 0.5891], ["Cl", "2i", 0.3498, 0.7611, 0.515]], "relaxed_in": "r²SCAN+rVV10", "starting_structure": "a measured one from the Crystallography Open Database"}, "values": {"mean_charges_e": {"N": -1.2, "H": 0.27, "Cd": 1.22, "C": 0.27, "O": -1.24, "Cl": -0.69}, "charges_of_unlike_sites_e": {"H1": 0.44, "H2": 0.12, "H3": 0.05, "H4": 0.11, "H5": 0.06, "H6": 0.43, "H7": 0.44, "H8": 0.67, "H9": 0.09, "H10": 0.06, "H11": 0.66, "H12": 0.44, "H13": 0.08, "H14": 0.08, "C1": -0.04, "C2": -0.04, "C3": -0.01, "C4": 0.33, "C5": -0.01, "C6": -0.01, "C7": 0.34, "C8": 1.67, "C9": -0.02, "C10": -0.02, "C11": 0.0, "C12": -0.02, "C13": -0.02, "C14": 1.65}, "mean_basin_volumes_Å3": {"N": 13.4, "H": 4.9, "Cd": 15.8, "C": 9.5, "O": 17.4, "Cl": 31.1}}, "ground_state": {"method": "r²SCAN+rVV10", "program": "our DFT code", "energy_above_hull_meV_per_atom": 154, "magnetic_order": "none"}, "run_times": {"this_property": ["Our DFT code, r²SCAN+rVV10 single point with Bader charges (74 atoms, 50 k-points): 46 s on 16 vCPUs (AMD EPYC)."]}}